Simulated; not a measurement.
{"material": "amorphous SiO₂/largely crystalline HfO₂ with an oxide layer of 50% La and 50% Na", "family": "dipole layers between amorphous silica and largely crystalline hafnia", "design": {"dopant": "Na", "codopant": "La", "share": 50}, "added_cations_1e14_per_cm2": {"La": 3.63, "Na": 3.63}, "method": "Learned potentials made this structure. NEP89 quenched the two films, and PET-MAD relaxed them, and then, with every mass set to 25 u, melted the middle of the stack at 5000 K, held it at 3200 K for 4.5 ps, cooled it to 1400 K in 9 ps and then to 100 K, and relaxed it. r²SCAN at 500 eV (PAW, Γ point, dipole correction) then relaxed it for up to 12 steps, towards 0.12 eV/Å. Atoms tagged 0 stayed where the potentials put them, and those tagged 2 moved as one body. The undoped stacks' and crystalline oxides' values were calculated beforehand in the DFT code, with the same PAW files. A threshold shift is the vacuum step of a blank, which is the same stack with a layer of HfO₂, less this stack's.", "check_against_measurements": "This method missed its check: for six elements, differences between mean shifts were 0.32 V off, where 0.25 was allowed and predicting no change gives 0.44. That supports a large change's direction, and not its size. The other quantities are unchecked. No measured shift was compared for Na.", "limits": "There is no silicon channel, gate metal or fixed charge, and the layer was put at the interface by hand. The potentials have no explicit long-range electrostatics. PET-MAD's energies favour large dipoles more than r²SCAN's do, so it probably exaggerates differences between layers. The slab's free faces can set its gap. The melt's height is fixed by an assumed volume for each oxide, which the added thickness mostly repeats.", "note": "This is one small glass. Its step scatters from glass to glass by 0.6 to 1.2 V, depending on the layer, so only the mean of many is a prediction. A state's shares are as the DFT code divides it among the atoms, and another division would give other shares.", "zero_of_the_shifts": "The blank only adds HfO₂ to HfO₂, which should shift nothing, yet its vacuum step lies 0.26 ± 0.05 V from that of the stack with no layer, for an unknown cause. So the zero of these shifts is unsure by about that much, and those from the blank were mostly more negative than the measured ones.", "threshold_shift_of_all_cells_V": {"mean": -1.167, "standard_error": 0.083, "cells": 125, "mean_from_the_stack_with_no_layer": -0.897}, "r2SCAN": {"vacuum_step_hafnia_less_silica_eV": -0.199, "slab_gap_eV": 3.822, "highest_filled_state_shares": {"O": 0.85, "Si": 0.0, "Hf": 0.03, "Na": 0.01, "La": 0.11}, "lowest_empty_state_shares": {"O": 0.65, "Si": 0.27, "Hf": 0.0, "Na": 0.06, "La": 0.01}, "threshold_shift_V": -1.393, "largest_force_left_eV_per_angstrom": 0.297, "dopants": {"La": {"effective_coordination_number": 4.8, "oxygen_bond_angstrom": 2.366, "share_of_its_oxygens_on_Si": 0.31, "share_of_its_oxygens_on_Hf": 0.62}, "Na": {"effective_coordination_number": 3.41, "oxygen_bond_angstrom": 2.309, "share_of_its_oxygens_on_Si": 0.77, "share_of_its_oxygens_on_Hf": 0.23}}, "Si_O_Si_bridges": 44, "oxygens_on_one_Si": 8, "O_O_bonds": 0}, "structure_from_the_learned_potentials": {"cell_angstrom": [10.5, 10.5, 29.0], "elements": "O O O Si O Si O Si O O O Si Si O Si O Si O O Si O O O Si Si O O O Si Si O Si O Si O Si O Si O Si O O Si O Si O O O O Si O O O O O O O O O O Si O Si O Si O O O O O Si O O O O O Hf O Hf Hf Hf Hf O O O O Hf O O Hf O O Hf O O Hf O O Hf O O O Hf O O O O Hf O Hf Hf O O O Hf O Hf O Hf O Hf O O Hf O O O O O O O O O O Hf Hf O Hf O Hf O O Hf O O Na La O Na O Na La La O O O O O Na La", "tags": "0001011001011100000101101101110001101010100110110100101011000011010100011111211122112121222222122211211121212212221112121112222121121121221221121111111111111111", "positions_angstrom": [[5.747, 2.725, 7.763], [1.735, 3.892, 5.795], [0.318, 4.396, 7.941], [6.296, 3.001, 9.274], [6.294, 5.914, 7.624], [5.272, 3.896, 11.985], [1.799, 3.937, 10.177], [0.259, 4.372, 6.314], [9.318, 0.576, 5.533], [5.901, 8.479, 16.081], [5.131, 6.697, 5.528], [0.629, 8.472, 12.163], [0.8, 4.896, 9.443], [2.52, 2.928, 14.944], [8.843, 1.992, 6.193], [10.344, 5.91, 5.911], [7.461, 5.685, 8.726], [9.013, 8.357, 6.173], [1.593, 8.544, 7.897], [6.961, 8.215, 10.548], [6.5, 4.325, 5.572], [5.728, 8.939, 9.804], [10.047, 9.701, 12.338], [5.953, 2.95, 6.174], [1.702, 7.908, 9.389], [6.617, 7.861, 12.101], [3.918, 0.04, 8.76], [8.216, 5.635, 12.282], [9.828, 5.592, 12.052], [4.314, 8.985, 9.069], [9.634, 3.344, 5.703], [9.035, 6.769, 6.375], [1.346, 0.962, 8.566], [3.604, 4.108, 14.697], [6.488, 2.877, 12.404], [6.416, 5.857, 5.994], [0.661, 8.388, 10.498], [2.049, 9.017, 6.414], [6.811, 1.694, 10.033], [10.226, 0.905, 8.596], [7.182, 6.726, 9.922], [4.352, 7.884, 7.866], [3.193, 3.701, 6.523], [1.658, 6.313, 9.168], [6.809, 6.34, 12.667], [0.735, 9.336, 5.557], [3.163, 8.356, 10.037], [5.654, 5.46, 11.947], [9.304, 1.963, 7.762], [6.572, 1.349, 11.649], [8.743, 6.346, 7.948], [9.842, 10.011, 7.87], [10.061, 5.338, 10.454], [4.4, 3.028, 5.61], [8.203, 9.226, 10.491], [3.531, 5.275, 7.004], [5.118, 3.607, 10.317], [4.026, 3.791, 13.013], [7.236, 1.981, 5.858], [2.794, 10.474, 6.522], [9.833, 9.723, 6.269], [7.792, 6.409, 5.42], [9.056, 10.384, 11.264], [8.08, 0.872, 12.133], [3.943, 6.858, 6.63], [9.806, 0.812, 10.157], [7.516, 4.09, 9.042], [10.362, 4.446, 13.06], [2.828, 7.73, 5.817], [3.059, 2.506, 7.645], [2.815, 0.906, 7.875], [5.359, 0.458, 11.986], [3.804, 2.727, 17.894], [9.245, 0.345, 19.552], [4.237, 10.427, 18.333], [6.992, 0.054, 18.276], [0.479, 5.585, 23.15], [4.965, 3.972, 15.629], [2.219, 4.076, 18.302], [0.454, 1.377, 19.416], [2.23, 8.249, 22.045], [7.478, 5.586, 23.15], [0.544, 2.772, 17.832], [0.646, 0.159, 17.727], [7.479, 6.838, 21.566], [7.407, 7.822, 17.992], [9.228, 8.249, 22.048], [2.168, 0.269, 19.69], [7.476, 4.114, 21.762], [5.725, 2.998, 22.052], [0.477, 9.364, 21.762], [9.226, 4.438, 23.577], [7.479, 0.333, 23.156], [7.476, 1.587, 21.574], [5.729, 5.356, 19.462], [0.478, 0.332, 23.156], [5.732, 9.686, 23.578], [2.228, 4.435, 23.58], [9.349, 3.987, 17.84], [2.188, 2.795, 19.924], [7.481, 9.366, 21.759], [5.688, 7.987, 19.88], [7.4, 6.517, 19.482], [3.824, 5.25, 17.808], [5.723, 1.63, 23.528], [6.979, 5.437, 17.187], [2.226, 6.878, 23.518], [0.492, 6.703, 19.39], [5.728, 6.88, 23.52], [3.977, 5.585, 23.148], [5.51, 4.09, 17.598], [3.974, 4.112, 21.76], [9.226, 9.684, 23.58], [9.229, 1.628, 23.528], [2.307, 9.321, 18.146], [9.291, 7.912, 19.903], [5.66, 9.045, 17.998], [2.225, 1.625, 23.531], [7.253, 7.004, 15.99], [5.725, 4.44, 23.574], [3.852, 1.49, 19.477], [5.708, 2.412, 19.864], [7.518, 2.947, 17.826], [2.226, 2.995, 22.055], [0.478, 6.837, 21.565], [3.978, 6.838, 21.565], [2.23, 9.683, 23.575], [2.513, 9.627, 16.196], [9.23, 6.878, 23.522], [0.723, 7.945, 17.835], [2.229, 7.973, 19.925], [0.478, 1.585, 21.573], [2.188, 5.452, 19.763], [3.893, 7.888, 17.927], [9.226, 2.997, 22.054], [3.948, 6.576, 19.445], [3.975, 1.586, 21.573], [5.731, 8.249, 22.046], [9.12, 5.482, 19.164], [3.98, 0.332, 23.156], [3.982, 9.365, 21.762], [9.283, 2.848, 19.836], [7.589, 1.604, 19.402], [0.478, 4.112, 21.763], [1.935, 8.706, 12.99], [1.796, 3.368, 12.302], [8.674, 3.081, 14.194], [6.641, 6.282, 14.238], [3.925, 9.381, 12.282], [9.379, 4.493, 15.885], [3.72, 7.752, 15.487], [9.234, 9.299, 17.807], [1.412, 1.029, 15.62], [9.794, 1.549, 14.987], [0.687, 5.318, 17.669], [10.437, 7.015, 12.605], [9.118, 7.559, 15.79], [2.83, 5.532, 14.853], [3.624, 5.1, 9.511], [0.479, 6.164, 15.396]]}, "structure_after_r2SCAN": {"cell_angstrom": [10.5, 10.5, 29.0], "elements": "O O O Si O Si O Si O O O Si Si O Si O Si O O Si O O O Si Si O O O Si Si O Si O Si O Si O Si O Si O O Si O Si O O O O Si O O O O O O O O O O Si O Si O Si O O O O O Si O O O O O Hf O Hf Hf Hf Hf O O O O Hf O O Hf O O Hf O O Hf O O Hf O O O Hf O O O O Hf O Hf Hf O O O Hf O Hf O Hf O Hf O O Hf O O O O O O O O O O Hf Hf O Hf O Hf O O Hf O O Na La O Na O Na La La O O O O O Na La", "tags": "0001011001011100000101101101110001101010100110110100101011000011010100011111211122112121222222122211211121212212221112121112222121121121221221121111111111111111", "positions_angstrom": [[5.747, 2.725, 7.763], [1.735, 3.892, 5.795], [0.318, 4.396, 7.941], [6.318, 2.971, 9.244], [6.294, 5.914, 7.624], [5.272, 3.823, 11.835], [1.856, 3.939, 10.147], [0.259, 4.372, 6.314], [9.318, 0.576, 5.533], [5.983, 7.885, 15.678], [5.131, 6.697, 5.528], [0.599, 8.497, 12.082], [0.848, 4.886, 9.418], [2.626, 2.379, 14.56], [8.843, 1.992, 6.193], [10.344, 5.91, 5.911], [7.461, 5.685, 8.726], [9.013, 8.357, 6.173], [1.593, 8.544, 7.897], [6.911, 8.19, 10.565], [6.5, 4.325, 5.572], [5.683, 8.92, 9.836], [9.921, 9.609, 12.314], [5.953, 2.95, 6.174], [1.697, 7.9, 9.374], [6.558, 7.783, 12.109], [3.918, 0.04, 8.76], [8.263, 5.717, 12.116], [9.869, 5.591, 11.958], [4.289, 8.982, 9.08], [9.634, 3.344, 5.703], [9.035, 6.769, 6.375], [1.346, 0.962, 8.566], [3.638, 3.641, 14.506], [6.53, 2.861, 12.252], [6.416, 5.857, 5.994], [0.622, 8.417, 10.427], [2.049, 9.017, 6.414], [6.847, 1.636, 9.948], [10.226, 0.905, 8.596], [7.164, 6.741, 9.889], [4.352, 7.884, 7.866], [3.193, 3.701, 6.523], [1.687, 6.311, 9.144], [6.779, 6.205, 12.521], [0.735, 9.336, 5.557], [3.143, 8.337, 10.037], [5.648, 5.389, 11.676], [9.304, 1.963, 7.762], [6.543, 1.314, 11.555], [8.743, 6.346, 7.948], [9.842, 10.011, 7.87], [10.083, 5.336, 10.365], [4.4, 3.028, 5.61], [8.146, 9.203, 10.448], [3.531, 5.275, 7.004], [5.078, 3.489, 10.207], [4.034, 3.646, 12.815], [7.236, 1.981, 5.858], [2.794, 10.474, 6.522], [9.833, 9.723, 6.269], [7.792, 6.409, 5.42], [9.002, 10.345, 11.225], [8.023, 0.821, 12.085], [3.943, 6.858, 6.63], [9.796, 0.786, 10.156], [7.516, 4.09, 9.042], [10.369, 4.422, 12.937], [2.828, 7.73, 5.817], [3.059, 2.506, 7.645], [2.815, 0.906, 7.875], [5.308, 0.461, 11.9], [3.73, 2.231, 17.453], [9.264, -0.061, 19.07], [4.254, 9.933, 17.912], [6.999, -0.427, 17.824], [0.465, 5.149, 22.68], [5.015, 3.5, 15.38], [2.179, 3.626, 17.871], [0.464, 0.948, 18.914], [2.216, 7.814, 21.575], [7.464, 5.15, 22.68], [0.471, 2.391, 17.418], [0.7, -0.26, 17.172], [7.465, 6.402, 21.096], [7.463, 7.35, 17.601], [9.214, 7.813, 21.578], [2.14, -0.191, 19.206], [7.462, 3.678, 21.292], [5.711, 2.562, 21.582], [0.463, 8.928, 21.292], [9.212, 4.002, 23.107], [7.465, -0.102, 22.686], [7.462, 1.152, 21.104], [5.642, 4.848, 19.201], [0.464, -0.103, 22.686], [5.719, 9.25, 23.107], [2.214, 4.0, 23.11], [9.298, 3.615, 17.509], [2.163, 2.337, 19.466], [7.467, 8.931, 21.289], [5.688, 7.51, 19.414], [7.306, 6.006, 19.059], [3.84, 4.748, 17.455], [5.709, 1.194, 23.058], [6.955, 4.958, 17.079], [2.212, 6.442, 23.048], [0.463, 6.292, 18.962], [5.714, 6.445, 23.05], [3.963, 5.15, 22.678], [5.499, 3.525, 17.41], [3.96, 3.677, 21.29], [9.212, 9.249, 23.11], [9.216, 1.192, 23.058], [2.322, 8.857, 17.655], [9.362, 7.545, 19.441], [5.686, 8.547, 17.539], [2.211, 1.19, 23.061], [7.392, 6.42, 15.718], [5.711, 4.004, 23.104], [3.814, 1.001, 19.013], [5.688, 2.025, 19.285], [7.562, 2.435, 17.331], [2.212, 2.56, 21.585], [0.464, 6.401, 21.095], [3.964, 6.402, 21.094], [2.216, 9.248, 23.105], [2.611, 9.048, 15.701], [9.216, 6.443, 23.052], [0.739, 7.47, 17.313], [2.211, 7.539, 19.446], [0.464, 1.15, 21.103], [2.146, 5.0, 19.334], [3.902, 7.4, 17.484], [9.212, 2.562, 21.584], [3.904, 6.11, 19.018], [3.961, 1.151, 21.103], [5.717, 7.814, 21.576], [9.116, 5.063, 18.86], [3.966, -0.103, 22.685], [3.968, 8.93, 21.291], [9.233, 2.425, 19.39], [7.592, 1.136, 18.925], [0.464, 3.677, 21.293], [1.868, 8.971, 12.878], [1.78, 3.25, 12.275], [8.658, 2.895, 13.943], [6.549, 5.766, 14.024], [4.041, 9.309, 12.446], [9.11, 4.446, 15.613], [3.9, 7.028, 15.231], [9.234, 8.88, 17.358], [1.477, 0.374, 14.917], [9.943, 1.388, 14.466], [0.629, 4.882, 17.291], [10.593, 6.973, 12.507], [9.097, 7.297, 15.353], [2.777, 5.013, 14.727], [3.686, 5.192, 9.619], [0.519, 5.94, 15.195]]}, "run_times": ["melt and quench of 2 cells with the learned potential PET-MAD, 64 runs (160 atoms): 2,275 to 6,032 s each on 4 vCPUs (AMD EPYC, Intel Xeon).", "r²SCAN relaxation, 125 runs (160 atoms): 146 to 963 s each on 16 vCPUs (AMD EPYC, Intel Xeon).", "HSE06 single point, 4 runs (160 atoms): 442 to 851 s each on 16 vCPUs (AMD EPYC, Intel Xeon)."]}